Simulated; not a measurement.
{"material": "amorphous SiO₂/largely crystalline HfO₂ with an oxide layer of 75% Sc and 25% Be", "family": "dipole layers between amorphous silica and largely crystalline hafnia", "design": {"dopant": "Be", "codopant": "Sc", "share": 75}, "added_cations_1e14_per_cm2": {"Be": 1.81, "Sc": 5.44}, "method": "Learned potentials made this structure. NEP89 quenched the two films, and PET-MAD relaxed them, and then, with every mass set to 25 u, melted the middle of the stack at 5000 K, held it at 3200 K for 4.5 ps, cooled it to 1400 K in 9 ps and then to 100 K, and relaxed it. r²SCAN at 500 eV (PAW, Γ point, dipole correction) then relaxed it for up to 12 steps, towards 0.12 eV/Å. Atoms tagged 0 stayed where the potentials put them, and those tagged 2 moved as one body. The undoped stacks' and crystalline oxides' values were calculated beforehand in the DFT code, with the same PAW files. A threshold shift is the vacuum step of a blank, which is the same stack with a layer of HfO₂, less this stack's.", "check_against_measurements": "This method missed its check: for six elements, differences between mean shifts were 0.32 V off, where 0.25 was allowed and predicting no change gives 0.44. That supports a large change's direction, and not its size. The other quantities are unchecked. No measured shift was compared for Be. Measured with Sc alone, in other stacks: −0.05 V for a whole film of its oxide, with fixed charge taken out (Adachi et al., ECS Transactions 11(4), 157, 2007).", "limits": "There is no silicon channel, gate metal or fixed charge, and the layer was put at the interface by hand. The potentials have no explicit long-range electrostatics. PET-MAD's energies favour large dipoles more than r²SCAN's do, so it probably exaggerates differences between layers. The slab's free faces can set its gap. The melt's height is fixed by an assumed volume for each oxide, which the added thickness mostly repeats.", "note": "This is one small glass. Its step scatters from glass to glass by 0.6 to 1.2 V, depending on the layer, so only the mean of many is a prediction. A state's shares are as the DFT code divides it among the atoms, and another division would give other shares.", "zero_of_the_shifts": "The blank only adds HfO₂ to HfO₂, which should shift nothing, yet its vacuum step lies 0.26 ± 0.05 V from that of the stack with no layer, for an unknown cause. So the zero of these shifts is unsure by about that much, and those from the blank were mostly more negative than the measured ones. This layer's mean shift is negative from the blank and positive from the stack with no layer, so the calculation doesn't show which way it moves a threshold.", "threshold_shift_of_all_cells_V": {"mean": -0.103, "standard_error": 0.061, "cells": 128, "mean_from_the_stack_with_no_layer": 0.162}, "r2SCAN": {"vacuum_step_hafnia_less_silica_eV": -0.878, "slab_gap_eV": 3.721, "highest_filled_state_shares": {"O": 0.95, "Si": 0.0, "Hf": 0.04, "Sc": 0.0, "Be": 0.0}, "lowest_empty_state_shares": {"O": 0.26, "Si": 0.02, "Hf": 0.01, "Sc": 0.71, "Be": 0.0}, "threshold_shift_V": -0.038, "largest_force_left_eV_per_angstrom": 0.087, "dopants": {"Be": {"effective_coordination_number": 2.99, "oxygen_bond_angstrom": 1.56, "share_of_its_oxygens_on_Si": 0.4, "share_of_its_oxygens_on_Hf": 0.4}, "Sc": {"effective_coordination_number": 4.74, "oxygen_bond_angstrom": 2.064, "share_of_its_oxygens_on_Si": 0.5, "share_of_its_oxygens_on_Hf": 0.45}}, "Si_O_Si_bridges": 41, "oxygens_on_one_Si": 15, "O_O_bonds": 0}, "structure_from_the_learned_potentials": {"cell_angstrom": [10.5, 10.5, 29.0], "elements": "O O O O O O O O O O Si O O Si O Si O Si Si Si O O Si O Si Si O O O O O O O O O Si Si Si Si O O O O Si Si Si Si O O O O O O Si O Si Si Si O Si Si O O O Si O O O O O O O O O Hf O O Hf O O O O Hf Hf O Hf Hf O O O O O O O Hf Hf Hf O O O Hf O O O O Hf O O O O O Hf Hf O O O O Hf O O O Hf Hf O O Hf Hf O O O Hf O Hf O O Hf Hf O Hf O Hf O O O O O O O O Sc Be O Sc Be O O O O O Sc Sc Sc Sc", "tags": "1111110101100110011011001100011111101000000011001010110101000101010000002122121222221111211211111221122111122212122222112121221122222111112122111111111111111111111", "positions_angstrom": [[6.303, 2.819, 12.335], [1.726, 8.726, 14.672], [8.122, 7.735, 11.322], [0.752, 0.419, 10.526], [3.443, 4.104, 12.636], [9.401, 5.361, 12.024], [4.453, 9.65, 6.982], [4.193, 1.704, 13.354], [8.537, 1.467, 6.533], [5.84, 8.172, 10.624], [2.038, 7.18, 14.37], [7.376, 3.233, 5.22], [0.946, 4.693, 7.222], [2.98, 2.494, 12.681], [6.077, 0.076, 10.822], [6.876, 3.673, 9.143], [5.668, 2.308, 6.745], [6.528, 5.864, 14.821], [1.225, 1.996, 10.449], [7.638, 4.477, 6.261], [7.409, 4.535, 10.416], [6.989, 2.105, 9.562], [7.037, 1.801, 6.005], [3.736, 7.984, 9.041], [0.22, 2.65, 13.119], [9.968, 10.173, 9.777], [4.227, 7.091, 6.634], [0.634, 2.072, 6.813], [2.06, 8.692, 7.115], [8.566, 9.98, 10.59], [1.524, 5.486, 11.626], [4.133, 6.074, 10.832], [6.61, 1.562, 14.598], [0.14, 2.729, 11.475], [5.563, 9.233, 15.274], [10.15, 5.696, 7.246], [6.892, 8.838, 14.358], [1.544, 3.213, 7.551], [5.978, 0.838, 9.392], [6.539, 0.26, 5.628], [0.088, 8.867, 8.947], [5.784, 6.479, 8.61], [7.687, 3.846, 7.759], [4.573, 2.698, 7.871], [4.831, 9.152, 16.722], [4.888, 7.159, 9.834], [0.469, 8.68, 7.365], [9.09, 5.178, 6.12], [4.911, 10.444, 17.795], [5.279, 3.87, 8.786], [7.249, 4.58, 14.08], [10.352, 9.984, 6.59], [2.69, 2.038, 11.166], [7.184, 9.049, 11.177], [9.738, 0.863, 8.72], [0.325, 5.473, 12.761], [5.798, 6.813, 7.003], [3.11, 5.64, 12.021], [4.536, 1.378, 8.827], [9.944, 0.983, 7.12], [3.575, 8.362, 7.452], [8.126, 9.612, 15.022], [6.461, 5.6, 6.174], [1.647, 2.016, 13.532], [6.073, 9.755, 6.845], [6.931, 7.258, 14.092], [9.519, 5.755, 8.739], [6.605, 8.215, 6.693], [3.15, 3.108, 7.21], [6.627, 10.364, 8.26], [1.504, 2.949, 9.139], [10.481, 7.232, 6.848], [4.757, 1.374, 21.963], [3.167, 10.497, 20.058], [1.255, 8.095, 23.352], [1.252, 9.349, 21.769], [6.375, 10.456, 20.043], [6.504, 5.511, 22.252], [4.993, 5.362, 14.595], [1.257, 6.624, 21.964], [6.503, 4.136, 23.722], [8.251, 9.351, 21.769], [10.004, 5.513, 22.252], [4.757, 2.844, 23.354], [8.097, 1.939, 17.007], [1.374, 4.07, 19.45], [9.837, 1.054, 18.243], [10.121, 5.227, 20.153], [8.254, 6.627, 21.962], [3.582, 3.539, 15.431], [2.962, 5.279, 20.146], [1.258, 4.098, 21.772], [6.468, 7.828, 20.0], [5.435, 8.065, 17.748], [1.532, 9.854, 16.316], [1.271, 9.145, 19.618], [3.157, 1.4, 18.477], [3.006, 1.696, 23.78], [3.004, 4.137, 23.73], [2.765, 1.014, 16.336], [8.47, 3.996, 19.697], [10.0, 1.698, 23.779], [3.006, 6.948, 23.78], [6.491, 5.041, 20.001], [8.404, 5.196, 18.182], [6.66, 6.399, 18.296], [0.925, 8.319, 17.679], [6.504, 9.388, 23.728], [8.255, 1.379, 21.954], [4.755, 6.626, 21.961], [7.36, 2.388, 19.647], [10.002, 0.262, 22.253], [4.581, 4.147, 19.614], [6.503, 6.945, 23.779], [10.004, 6.947, 23.778], [4.761, 9.35, 21.767], [4.752, 4.099, 21.771], [3.004, 0.262, 22.252], [3.032, 8.022, 19.451], [8.187, 10.336, 18.213], [1.254, 1.374, 21.969], [4.847, 9.019, 19.69], [4.756, 8.095, 23.352], [9.957, 0.022, 20.058], [3.005, 9.388, 23.721], [8.255, 2.846, 23.348], [6.612, 1.229, 18.358], [3.286, 8.764, 16.701], [8.255, 4.103, 21.766], [6.509, 1.694, 23.777], [8.254, 8.096, 23.353], [10.003, 4.139, 23.724], [6.507, 0.259, 22.252], [10.105, 7.982, 19.954], [2.951, 2.77, 19.951], [8.467, 1.053, 15.259], [8.262, 8.964, 19.695], [1.294, 0.283, 18.33], [1.255, 2.847, 23.356], [1.262, 5.606, 18.122], [3.006, 5.509, 22.257], [10.0, 9.389, 23.724], [8.275, 7.679, 18.159], [4.954, 2.499, 18.352], [2.642, 6.274, 15.624], [3.112, 6.812, 13.154], [9.289, 2.075, 13.618], [10.125, 2.826, 19.133], [0.342, 4.147, 13.703], [5.916, 0.951, 12.727], [3.644, 5.08, 15.339], [0.585, 6.658, 13.805], [5.361, 3.299, 14.257], [2.659, 2.614, 16.251], [6.782, 9.494, 12.825], [4.602, 5.552, 18.15], [2.055, 2.99, 17.664], [6.782, 6.006, 16.356], [10.284, 0.552, 16.221], [9.999, 6.616, 18.466], [2.858, 6.773, 17.814], [7.949, 3.798, 12.403], [8.634, 6.179, 10.363]]}, "structure_after_r2SCAN": {"cell_angstrom": [10.5, 10.5, 29.0], "elements": "O O O O O O O O O O Si O O Si O Si O Si Si Si O O Si O Si Si O O O O O O O O O Si Si Si Si O O O O Si Si Si Si O O O O O O Si O Si Si Si O Si Si O O O Si O O O O O O O O O Hf O O Hf O O O O Hf Hf O Hf Hf O O O O O O O Hf Hf Hf O O O Hf O O O O Hf O O O O O Hf Hf O O O O Hf O O O Hf Hf O O Hf Hf O O O Hf O Hf O O Hf Hf O Hf O Hf O O O O O O O O Sc Be O Sc Be O O O O O Sc Sc Sc Sc", "tags": "1111110101100110011011001100011111101000000011001010110101000101010000002122121222221111211211111221122111122212122222112121221122222111112122111111111111111111111", "positions_angstrom": [[6.692, 2.672, 12.362], [2.196, 8.695, 14.588], [8.182, 7.749, 11.127], [0.827, 0.434, 10.498], [3.69, 4.087, 12.544], [9.607, 5.42, 12.045], [4.453, 9.65, 6.982], [4.489, 1.712, 13.264], [8.537, 1.467, 6.533], [5.865, 8.208, 10.604], [2.412, 7.13, 14.33], [7.376, 3.233, 5.22], [0.946, 4.693, 7.222], [3.254, 2.492, 12.621], [6.147, 0.075, 10.821], [6.876, 3.673, 9.143], [5.668, 2.308, 6.745], [7.006, 5.788, 14.716], [1.341, 1.994, 10.455], [7.638, 4.477, 6.261], [7.513, 4.471, 10.418], [6.985, 2.102, 9.532], [7.037, 1.801, 6.005], [3.736, 7.984, 9.041], [0.498, 2.654, 13.159], [10.022, 10.192, 9.78], [4.227, 7.091, 6.634], [0.634, 2.072, 6.813], [2.06, 8.692, 7.115], [8.638, 10.038, 10.614], [1.701, 5.449, 11.628], [4.254, 6.027, 10.738], [6.982, 1.457, 14.65], [0.306, 2.746, 11.52], [6.048, 9.145, 15.182], [10.15, 5.696, 7.246], [7.336, 8.741, 14.238], [1.544, 3.213, 7.551], [5.978, 0.838, 9.392], [6.539, 0.26, 5.628], [0.088, 8.867, 8.947], [5.784, 6.479, 8.61], [7.687, 3.846, 7.759], [4.573, 2.698, 7.871], [5.376, 9.091, 16.651], [4.927, 7.191, 9.814], [0.469, 8.68, 7.365], [9.09, 5.178, 6.12], [5.517, 10.382, 17.7], [5.279, 3.87, 8.786], [7.663, 4.462, 13.994], [10.352, 9.984, 6.59], [2.824, 2.02, 11.135], [7.256, 9.069, 11.09], [9.738, 0.863, 8.72], [0.535, 5.491, 12.787], [5.798, 6.813, 7.003], [3.298, 5.592, 11.957], [4.536, 1.378, 8.827], [9.944, 0.983, 7.12], [3.575, 8.362, 7.452], [8.604, 9.505, 14.838], [6.461, 5.6, 6.174], [1.948, 2.07, 13.537], [6.073, 9.755, 6.845], [7.389, 7.166, 13.943], [9.519, 5.755, 8.739], [6.605, 8.215, 6.693], [3.15, 3.108, 7.21], [6.627, 10.364, 8.26], [1.504, 2.949, 9.139], [10.481, 7.232, 6.848], [5.429, 1.302, 21.845], [3.823, 10.444, 19.944], [1.927, 8.023, 23.235], [1.924, 9.276, 21.652], [7.024, 10.382, 19.933], [7.176, 5.438, 22.134], [5.453, 5.325, 14.541], [1.929, 6.551, 21.847], [7.175, 4.063, 23.605], [8.923, 9.278, 21.652], [10.677, 5.44, 22.135], [5.429, 2.771, 23.236], [8.666, 1.909, 16.945], [2.01, 4.018, 19.35], [10.457, 1.012, 18.141], [10.767, 5.166, 20.032], [8.926, 6.554, 21.844], [4.017, 3.514, 15.336], [3.629, 5.214, 20.027], [1.93, 4.025, 21.655], [7.114, 7.768, 19.87], [5.999, 7.983, 17.641], [2.086, 9.818, 16.23], [1.883, 9.08, 19.509], [3.775, 1.344, 18.376], [3.679, 1.623, 23.662], [3.676, 4.064, 23.613], [3.347, 0.967, 16.224], [9.113, 3.947, 19.58], [10.672, 1.625, 23.662], [3.679, 6.875, 23.662], [7.145, 4.998, 19.878], [9.048, 5.153, 18.057], [7.307, 6.343, 18.171], [1.484, 8.287, 17.584], [7.176, 9.315, 23.61], [8.927, 1.306, 21.836], [5.427, 6.553, 21.843], [7.961, 2.353, 19.575], [10.674, 0.189, 22.135], [5.24, 4.081, 19.5], [7.176, 6.872, 23.662], [10.677, 6.874, 23.661], [5.433, 9.278, 21.65], [5.424, 4.026, 21.654], [3.676, 0.189, 22.135], [3.655, 7.97, 19.349], [8.81, 10.287, 18.09], [1.926, 1.301, 21.852], [5.48, 8.95, 19.595], [5.428, 8.023, 23.234], [10.594, -0.045, 19.934], [3.677, 9.316, 23.604], [8.927, 2.773, 23.231], [7.225, 1.186, 18.295], [3.83, 8.721, 16.632], [8.927, 4.03, 21.649], [7.181, 1.622, 23.659], [8.926, 8.023, 23.236], [10.675, 4.066, 23.606], [7.179, 0.186, 22.134], [10.73, 7.91, 19.85], [3.602, 2.713, 19.837], [8.914, 0.931, 15.24], [8.894, 8.904, 19.573], [1.915, 0.23, 18.23], [1.927, 2.774, 23.239], [1.918, 5.566, 18.041], [3.678, 5.436, 22.139], [10.672, 9.316, 23.607], [8.902, 7.639, 18.024], [5.574, 2.443, 18.223], [3.086, 6.231, 15.54], [3.406, 6.76, 13.069], [9.617, 1.981, 13.637], [10.743, 2.776, 19.026], [0.509, 4.156, 13.72], [6.196, 0.849, 12.791], [4.082, 5.051, 15.226], [0.909, 6.639, 13.848], [5.803, 3.218, 14.269], [3.161, 2.545, 16.17], [7.028, 9.427, 12.758], [5.238, 5.467, 18.023], [2.602, 2.91, 17.586], [7.369, 5.942, 16.227], [10.811, 0.484, 16.111], [10.638, 6.573, 18.329], [3.52, 6.705, 17.74], [8.311, 3.665, 12.31], [8.722, 6.128, 10.394]]}, "run_times": ["melt and quench of 2 cells with the learned potential PET-MAD, 64 runs (163 atoms): 2,626 to 5,977 s each on 4 vCPUs (AMD EPYC, Intel Xeon).", "r²SCAN relaxation, 128 runs (163 atoms): 97 to 1,027 s each on 16 vCPUs (AMD EPYC, Intel Xeon).", "HSE06 single point, 4 runs (163 atoms): 608 to 987 s each on 16 vCPUs (AMD EPYC, Intel Xeon)."]}